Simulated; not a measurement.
{"formula": "CaMg2(SO4)3", "space_group": "P6_3/m", "property": "Seebeck coefficient against doping and temperature", "of": {"carriers": "electrons"}, "method": {"name": "Boltzmann equation at a constant relaxation time, on r²SCAN's bands with spin–orbit coupling", "program": "The DFT code and BoltzTraP2 26.3.1", "known_error": "In our only tests with gaps over 1 eV in r²SCAN, on three oxides and TiCoSb, whose gaps reach 2.2 eV, it fell short of all 14 measured coefficients, typically by a third."}, "notes": ["BoltzTraP2 interpolated the bands from 30 k-points that symmetry leaves distinct, and misses further points near the edges by about 3 meV.", "Each mass is that of one parabolic band with as many electrons and the same conductivity or Seebeck coefficient.", "The values without an axis are for grains of all orientations side by side.", "While one sign of carrier conducts, the coefficient depends on how the relaxation time changes with energy, and not on its length. The second set of values has scattering in proportion to the density of states, which in doped crystals missed measurements by more, nearly always falling short, and sometimes had the wrong sign.", "The highest power factor is sought among the dopings of 10¹⁷ to 10²¹ per cm³ that give the coefficient the carriers' own sign, and leave the Fermi level within 0.5 eV of the gap.", "Doping only moves the Fermi level in the static crystal's bands, which is crude at 10²¹ per cm³. Phonon drag and polarons are left out, and whether the crystal can be so doped or so heated isn't calculated.", "The remaining notes are on the crystal's structure and ground state.", "The gap in r²SCAN is typically 20 to 30% too narrow, by our tests."], "values": {"net_doping_per_cm3": [1e+18, 1e+19, 1e+20, 1e+21], "seebeck_coefficient_microvolt_per_K": {"300 K": [-444, -250, -90, -19], "600 K": [-535, -338, -156, -38], "900 K": [-589, -391, -202, -55]}, "seebeck_coefficient_with_scattering_by_density_of_states_microvolt_per_K": {"300 K": [-391, -202, -55, 23], "600 K": [-479, -283, -105, 11], "900 K": [-528, -331, -143, -5]}, "seebeck_coefficient_by_axis_microvolt_per_K": {"a": {"300 K": [-442, -248, -88, 3], "600 K": [-530, -333, -149, 0], "900 K": [-576, -378, -186, -8]}, "c": {"300 K": [-446, -253, -93, -38], "600 K": [-542, -346, -166, -68], "900 K": [-606, -409, -223, -87]}}, "conductivity_over_relaxation_time_1e18_per_ohm_m_s": {"300 K": [0.04, 0.4, 3.7, 22], "600 K": [0.037, 0.37, 3.5, 21], "900 K": [0.033, 0.33, 3.1, 19]}, "conductivity_over_relaxation_time_by_axis_1e18_per_ohm_m_s": {"a": {"300 K": [0.037, 0.37, 3.4, 15], "600 K": [0.033, 0.33, 3.1, 13], "900 K": [0.029, 0.28, 2.6, 12]}, "c": {"300 K": [0.046, 0.46, 4.4, 36], "600 K": [0.044, 0.44, 4.2, 35], "900 K": [0.041, 0.41, 4.0, 34]}}, "fermi_level_above_the_conduction_band_bottom_eV": {"300 K": [-0.07, 0.0, 0.1, 0.4], "600 K": [-0.19, -0.07, 0.08, 0.39], "900 K": [-0.35, -0.16, 0.04, 0.37]}, "conductivity_mass_in_electron_masses": {"300 K": [0.71, 0.71, 0.76, 1.3], "600 K": [0.76, 0.77, 0.81, 1.4], "900 K": [0.86, 0.86, 0.91, 1.5]}, "seebeck_mass_in_electron_masses": {"300 K": [0.68, 0.68, 0.69, 0.64], "600 K": [0.69, 0.69, 0.7, 0.64], "900 K": [0.7, 0.7, 0.7, 0.62]}, "highest_power_factor_over_relaxation_time_1e10_W_per_m_K2_s": {"300 K": 3.3, "600 K": 8.5, "900 K": 13}, "doping_at_that_power_factor_per_cm3": {"300 K": 4e+19, "600 K": 1e+20, "900 K": 2e+20}, "seebeck_coefficient_at_that_power_factor_microvolt_per_K": {"300 K": -138, "600 K": -146, "900 K": -160}, "gap_of_these_bands_eV": 6.62}, "structure": {"cell": {"a": 8.323, "c": 7.381}, "sites": [["Ca", "2b", 0, 0, 0], ["Mg", "4f", "1/3", "2/3", 0.0484], ["S", "6h", 0.3624, 0.033, 0.25], ["O", "6h", 0.0441, 0.203, 0.25], ["O", "6h", 0.1254, 0.5235, 0.25], ["O", "12i", 0.1442, 0.7052, 0.5854]], "relaxed_in": "r²SCAN", "starting_structure": "a calculated one from the Materials Project"}, "ground_state": {"method": "r²SCAN", "program": "dft", "energy_above_hull_meV_per_atom": 6, "magnetic_order": "none"}, "notes_on_the_results": {"notes": ["The bands have a gap of 6.62 eV, against a gap of 6.62 eV without spin–orbit coupling.", "Within 0.3 eV of their bottom, the conduction bands have minima at Γ (one valley)."]}, "run_times": {"this_property": ["r²SCAN+SOC single point with band energies, 2 runs (36 atoms, 3×3×3 k-mesh): 26 s (bands at 15 k-points) and 81 s (bands at 51 k-points) on 16 vCPUs (AMD EPYC).", "BoltzTraP2, band interpolation and Boltzmann transport (36 atoms, 23 bands, 30 irreducible k-points): 5 s on 4 vCPUs (Intel Xeon).", "BoltzTraP2, band interpolation and search for valleys (36 atoms, 23 bands, 30 irreducible k-points): 2 s on 4 vCPUs (Intel Xeon).", "Together these used 29 vCPU-minutes."]}}